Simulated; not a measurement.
{"formula": "BaMoO4", "space_group": "P2_1/m", "property": "refractive index and optical absorption", "method": {"name": "r²SCAN by independent particles, moved to HSE06's gap, without excitons, local fields, phonons or spin–orbit coupling", "program": "dft", "known_error": "In our tests on 54 crystals with direct gaps over 1.2 eV, it missed the refractive index measured below the gap by 3% on average, while Abbe numbers were about a quarter too high, and absorption near the edge was often only half the measured."}, "notes": ["The onsets share the error of HSE06's gap. In our tests on 35 oxides of early transition metals to which it gave over 4 eV, HSE06's gap was always wider than the measured one, mostly an edge of absorption, by 1.0 eV on average.", "Coordinates of k are in the reciprocal axes of the conventional cell.", "The remaining notes are on the crystal's structure and ground state.", "In a wide-gap oxide of Ti, V, Nb, Ta, Mo or W, the gap in r²SCAN is typically 0 to 15% below the measured edge of absorption, by our tests."], "caution": "The crystal's structure or ground state is in some doubt; see the notes after the results.", "values": {"refractive_index_at_long_wavelengths": 1.92, "electronic_permittivity": 3.69, "refractive_index_at_589_nm": 1.96, "refractive_index_at_589_nm_by_polarisation": {"along b": 1.92, "at 24° from a": 1.95, "at 15° from c": 2.01}, "birefringence_at_long_wavelengths": 0.077, "birefringence_at_589_nm": 0.084, "abbe_number": 34, "onset_of_direct_absorption_at_1_per_μm_eV": 5.63, "onset_above_band_gap_eV": 0.03, "onset_of_direct_absorption_at_10_per_μm_eV": 5.82, "direct_absorption_at_589_nm_per_μm": 0, "efficiency_of_an_ideal_solar_cell_0.5_μm_thick_by_direct_absorption_percent": 0.0}, "structure": {"cell": {"a": 4.746, "b": 5.871, "c": 7.492, "beta": 98.77}, "sites": [["Ba", "2e", 0.1579, 0.25, 0.3157], ["Mo", "2e", 0.4341, 0.25, 0.789], ["O", "2e", 0.3615, 0.25, 0.012], ["O", "2e", 0.8044, 0.25, 0.7893], ["O", "4f", 0.3055, 0.0088, 0.6559]], "relaxed_in": "r²SCAN", "starting_structure": "a calculated one from the Alexandria database"}, "ground_state": {"method": "r²SCAN", "program": "dft", "energy_above_hull_meV_per_atom": 55, "magnetic_order": "none"}, "notes_on_the_results": {"notes": ["Every transition is moved up by 1.11 eV, which makes the least direct gap 5.63 eV, as in HSE06. The band gap in HSE06 is 5.60 eV, and without phonons nothing is absorbed between the two.", "The transition across r²SCAN's least direct gap, at a point near k = (0.5, 0.46, −0.48), is weak: its Kane energy 2|p|²/m is 0.13 eV, as a mean over polarisations. Several states lie at each end, and the Kane energy is summed over those at one end. The first transition at that point whose mean Kane energy is 1 eV or more lies 0.26 eV higher.", "Some polarisation reaches 1 per μm at 5.63 eV, and at 5.72 eV all of them do, a spread of 0.10 eV. The first polarisation lies at 30° from c and the last along b, 90° apart.", "Up to 13 eV, the mean ε₂, smoothed, has peaks of 6.4 at 6.3 eV, 6.8 at 9.2 eV and 4.2 at 10.7 eV.", "The remaining notes are on the crystal's structure and ground state.", "The crystal lies 55 meV per atom above another structure of this formula, a measured one (COD 2300459) in space group I4_1/a."]}, "run_times": {"this_property": ["HSE06 single point with band energies (12 atoms, 30 k-points, bands at 12 k-points): 23 s on 16 vCPUs (AMD EPYC).", "r²SCAN single point with independent-particle optics, 2 runs (12 atoms, 90 k-points): 16 s (1 k-point for the optics, 46 empty bands) and 10 min (62 empty bands) on 4 vCPUs (AMD EPYC).", "Together these used 49 vCPU-minutes."]}}